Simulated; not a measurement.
{"formula": "La2Ir4CuSn3", "space_group": "P-4m2", "property": "Bader charges", "method": {"name": "r²SCAN, with Bader's analysis of the density", "program": "our DFT code", "known_error": "In our tests on over 100 crystals, our DFT code's and VASP's mean charges of an element differed by 0.01 e in the median, and by about 0.3 e at most, in perchlorates, where our DFT code's match a calculation with all the electrons."}, "notes": ["Sites are numbered by element in the order of the structure's list, and are given only where an element's atoms differ by 0.05 e or more.", "A Bader charge is not an oxidation state: in a salt it's usually smaller, and in an alloy it also counts how the atoms share the space.", "Our own script averages the atoms' charges, and gives any maximum of the density on a bond between two like atoms of a non-metal or metalloid to those atoms.", "Electrons between the atoms, as in an electride, count as an atom's unless the density has a maximum there.", "The values leave out spin–orbit coupling."], "values": {"mean_charges_e": {"La": 1.66, "Ir": -1.21, "Cu": 0.06, "Sn": 0.49}, "charges_of_unlike_sites_e": {"Ir1": -1.0, "Ir2": -0.99, "Ir3": -1.43}, "mean_basin_volumes_Å3": {"La": 21.6, "Ir": 24.3, "Cu": 14.2, "Sn": 18.4}}, "structure": {"cell": {"a": 4.352, "c": 11.082}, "sites": [["La", "2g", 0, 0.5, 0.2587], ["Ir", "1a", 0, 0, 0], ["Ir", "1b", 0.5, 0.5, 0], ["Ir", "2g", 0, 0.5, 0.6335], ["Cu", "1c", 0.5, 0.5, 0.5], ["Sn", "1d", 0, 0, 0.5], ["Sn", "2g", 0, 0.5, 0.8692]], "relaxed_in": "r²SCAN", "starting_structure": "a calculated one from the Alexandria database"}, "ground_state": {"method": "r²SCAN", "program": "our DFT code", "energy_above_hull_meV_per_atom": 61, "magnetic_order": "none"}, "run_times": {"this_property": ["Our DFT code, r²SCAN single point with Bader charges (10 atoms, 384 k-points): 64 s on 4 vCPUs (Intel Xeon)."]}}